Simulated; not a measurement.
{"formula": "Pd3In", "space_group": "I4/mmm", "property": "Bader charges", "method": {"name": "r²SCAN, with Bader's analysis of the density", "program": "our DFT code", "known_error": "In our tests on over 100 crystals, our DFT code's and VASP's mean charges of an element differed by 0.01 e in the median, and by about 0.3 e at most, in perchlorates, where our DFT code's match a calculation with all the electrons."}, "notes": ["Sites are numbered by element in the order of the structure's list, and are given only where an element's atoms differ by 0.05 e or more.", "A Bader charge is not an oxidation state: in a salt it's usually smaller, and in an alloy it also counts how the atoms share the space.", "Our own script averages the atoms' charges, and gives any maximum of the density on a bond between two like atoms of a non-metal or metalloid to those atoms.", "Electrons between the atoms, as in an electride, count as an atom's unless the density has a maximum there."], "caution": "The crystal's structure or ground state is in some doubt; see the notes after the results.", "structure": {"cell": {"a": 4.122, "c": 7.527}, "sites": [["Pd", "2a", 0, 0, 0], ["Pd", "4d", 0, 0.5, 0.25], ["In", "2b", 0, 0, 0.5]], "relaxed_in": "r²SCAN", "starting_structure": "a calculated one from the Materials Project"}, "values": {"mean_charges_e": {"Pd": -0.27, "In": 0.82}, "charges_of_unlike_sites_e": {"Pd1": -0.24, "Pd2": -0.29}, "mean_basin_volumes_Å3": {"Pd": 16.4, "In": 14.7}}, "ground_state": {"method": "r²SCAN", "program": "our DFT code", "energy_above_hull_meV_per_atom": 6, "magnetic_order": "none"}, "notes_on_the_results": {"notes": ["The remaining notes are on the crystal's structure and ground state.", "The crystal lies 6 meV per atom above another structure of this formula, one from the Materials Project in space group I4/mmm too but with its atoms arranged differently."]}, "run_times": {"this_property": ["Our DFT code, r²SCAN single point with Bader charges (4 atoms, 3,456 k-points): 17 s on 4 vCPUs (AMD EPYC)."]}}